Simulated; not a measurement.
{"material": "P-6m2 WN(0001) on Pm-3m TaIr₃(111)", "family": "joints between two conductors", "design": {"substrate": "TaIr3", "film": "WN", "fit": 1}, "method": "One abrupt interface between two stoichiometric slabs in vacuum, at 0 K, with the film strained to the substrate. Indices are on the axes of each space group's standard setting. Each crystal was relaxed beforehand in r²SCAN+rVV10 in VASP. The learned potential PET-MAD ranked its faces and endings, and with D3 chose the arrangement, and but for magnetic metals and some other magnets set the film's thinning and inner displacements and each slab's far face, which DFT holds as they are. r²SCAN+rVV10 in our DFT code (PAW, 480 eV, dipole correction) relaxed up to 6 Å on each side of the interface, and the same atoms of each slab alone, for up to three pairs of endings. The values are those of the pair with the highest work of separation less the cost of its two cuts, which is the potential's less what the bare slabs gain in DFT.", "check_against_measurements": {"summary": "The works were compared with published values for 30 pairs. The 6 pairs of solid elements, whose values rest on estimated surface energies, were 0.27 J/m² off (root mean square), but the 24 of a metal on a carbide, nitride or boride, mostly measured as liquid drops and then raised by 28% (the median by which the solid metals' calculated surface energies exceed their liquids' measured surface tensions), were 1.3 J/m² too high on average, and their differences hardly beat predicting none (1.15 against 1.26 J/m²). The work functions of 41 faces, nearly all of elements, were 0.31 eV off, and 0.11 eV too low on average. Works between other compounds, and the distance, are unchecked. About a fifth of the library was added after this comparison: most of its magnets, ordered alloys and semimetals, every crystal of over 24 atoms, and those with Pr, Nd or a noble gas.", "properties": {"work of separation": {"bar": "missed, with an error in a change of 1.18 J/m², against a bar of 0.45 and 1.44 for predicting no change", "least_change_taken_as_resolved": "1.45 J/m²"}, "contact potential": {"bar": "missed, with an error in a change of 0.41 eV, against a bar of 0.30 and 0.82 for predicting no change", "least_change_taken_as_resolved": "0.45 eV"}}}, "warnings": ["Nothing tests how far the two crystals would react in time, or whether this interface could be grown. Other faces, endings or oxygen contents can give very different values."], "substrate": {"formula": "TaIr3", "space_group": "Pm-3m", "lattice_lengths_A": [3.886, 3.886, 3.886], "face": "(111)", "cells_in_the_ending": 1, "outer_planes_before_relaxing": "TaIr₃, TaIr₃ at 2.2 Å", "on_the_relaxed_bare_face": "each element's outermost atom lies at a depth of 0.0 Å for Ir and 0.0 Å for Ta", "bare_work_function_eV": 5.44}, "film": {"formula": "WN", "space_group": "P-6m2", "lattice_lengths_A": [2.845, 2.845, 2.888], "face": "(0001)", "cells_in_the_ending": 1, "outer_planes_before_relaxing": "W, N at 1.4 Å, W at 2.9 Å", "on_the_relaxed_bare_face": "each element's outermost atom lies at a depth of 0.0 Å for W and 1.5 Å for N", "note": "The lattice lengths are the unstrained crystal's, and the bare levels the strained film's.", "bare_work_function_eV": 5.44}, "fit": "4 cells of WN(0001) on 1 of TaIr₃(111), with [11-20] along [10-1], in 26.2 Å² and 56 atoms; the film is strained by −3.4% and −3.4% in the plane and +2.6% along its normal", "values": {"work_of_separation_J_per_m2": 7.31, "shortest_distance_across_A": 2.66, "contact_potential_eV": 0.01}, "standard_errors": {}, "definitions": {"work_of_separation_J_per_m2": "The energy to part the interface into two relaxed slabs, with the film still strained.", "shortest_distance_across_A": "The shortest distance between an atom of the substrate and one of the film.", "contact_potential_eV": "The film's work function less the substrate's, on the bare faces that join."}, "search": ["the learned potential PET-MAD, with D3's dispersion, relaxed 32 placings of 2 pairs of endings, and has a work of separation of 7.40 J/m² for this one", "TaIr₃ ends, before relaxing and in one cell of its face, in TaIr₃, TaIr₃ at 2.2 Å", "WN ends, before relaxing and in one cell of its face, in W, N at 1.4 Å, W at 2.9 Å"], "other_endings": [], "bonding": "shortest distance across 2.66 Å (W–Ir, the film's atom first); contacts within 1.17 times their covalent radii and 0.7 Å of both atoms' shortest: W–Ir 34.4 per nm² at 2.66–2.75 Å, W–Ta 11.5 per nm² at 2.87–2.88 Å", "structure": {"cell_A": [[5.496, 0.0, 0.0], [-2.748, 4.759, 0.0], [0.0, 0.0, 38.4]], "symbols": "Ta Ir Ir Ir Ta Ir Ir Ir Ta Ir Ir Ir Ta Ir Ir Ir Ta Ir Ir Ir Ta Ir Ir Ir N W N W N W N W N W N W N W N W N W N W N W N W N W N W N W N W", "substrate_atoms": 24, "positions_from_the_learned_potential_A": [[2.75, 1.58, 7.52], [-1.36, 3.95, 7.49], [0.0, 1.61, 7.49], [1.36, 3.95, 7.49], [-0.0, 3.17, 9.61], [4.12, 0.79, 9.69], [2.75, 3.17, 9.69], [1.37, 0.79, 9.69], [2.75, 4.76, 11.93], [1.37, 2.38, 11.93], [0.0, 4.76, 11.93], [4.12, 2.38, 11.93], [2.75, 1.59, 14.13], [-1.38, 3.96, 14.18], [-0.0, 1.59, 14.17], [1.37, 3.97, 14.18], [-0.0, 3.17, 16.45], [4.12, 0.79, 16.41], [2.75, 3.17, 16.41], [1.38, 0.8, 16.41], [2.75, 4.76, 18.56], [1.39, 2.37, 18.71], [2.75, 0.01, 18.71], [4.11, 2.37, 18.71], [1.37, 2.37, 30.91], [-0.0, 3.17, 29.74], [1.37, 2.37, 28.22], [-0.01, 3.16, 26.81], [1.37, 2.37, 25.35], [-0.0, 3.17, 23.85], [1.36, 2.38, 22.43], [0.0, 3.17, 20.87], [4.12, 2.37, 30.91], [2.75, 3.17, 29.74], [4.12, 2.37, 28.22], [2.74, 3.16, 26.81], [4.12, 2.37, 25.35], [2.74, 3.16, 23.87], [-1.37, 2.38, 22.43], [2.75, 3.17, 20.96], [-0.0, 4.75, 30.91], [1.37, 0.79, 29.74], [-0.0, 4.75, 28.22], [1.37, 0.78, 26.81], [-0.0, 4.75, 25.35], [1.38, 0.79, 23.87], [-0.0, 4.75, 22.43], [1.37, 0.78, 20.96], [2.75, 4.75, 30.91], [4.12, 0.79, 29.74], [2.74, 4.75, 28.22], [4.12, 0.78, 26.81], [2.74, 4.75, 25.34], [4.11, 0.79, 23.87], [2.75, 4.75, 22.41], [4.13, 0.79, 20.96]], "relaxed_positions_A": [[2.75, 1.58, 7.52], [-1.36, 3.95, 7.49], [0.0, 1.61, 7.49], [1.36, 3.95, 7.49], [-0.0, 3.17, 9.61], [4.12, 0.79, 9.69], [2.75, 3.17, 9.69], [1.37, 0.79, 9.69], [2.75, 4.76, 11.93], [1.37, 2.38, 11.93], [0.0, 4.76, 11.93], [4.12, 2.38, 11.93], [2.75, 1.59, 14.13], [-1.37, 3.97, 14.18], [-0.0, 1.59, 14.19], [1.37, 3.97, 14.19], [-0.0, 3.17, 16.42], [4.11, 0.8, 16.42], [2.75, 3.16, 16.42], [1.38, 0.8, 16.42], [2.75, 4.76, 18.58], [1.38, 2.37, 18.72], [2.75, 0.0, 18.72], [4.12, 2.38, 18.72], [1.37, 2.38, 30.94], [-0.0, 3.18, 29.76], [1.37, 2.38, 28.24], [-0.0, 3.17, 26.83], [1.38, 2.38, 25.35], [-0.0, 3.17, 23.85], [1.38, 2.38, 22.45], [0.01, 3.17, 20.85], [4.12, 2.38, 30.94], [2.75, 3.18, 29.76], [4.12, 2.38, 28.24], [2.74, 3.17, 26.83], [4.13, 2.37, 25.36], [2.75, 3.15, 23.89], [-1.36, 2.38, 22.44], [2.75, 3.16, 20.97], [-0.0, 4.76, 30.94], [1.37, 0.8, 29.76], [-0.0, 4.76, 28.24], [1.37, 0.79, 26.83], [0.01, 4.75, 25.36], [1.4, 0.8, 23.89], [0.01, 4.75, 22.44], [1.38, 0.8, 20.97], [2.75, 4.76, 30.94], [4.12, 0.8, 29.76], [2.75, 4.76, 28.24], [4.12, 0.79, 26.83], [2.75, 4.75, 25.33], [4.11, 0.8, 23.88], [2.75, 4.76, 22.42], [4.12, 0.79, 20.97]], "largest_force_eV_per_A": 0.012}, "run_times": ["structure search with the learned potential PET-MAD and D3 (56 atoms): 128 s on 16 vCPUs (AMD EPYC).", "r²SCAN+rVV10 relaxation of a slab in our DFT code, 3 runs (24 to 56 atoms): 39 to 207 s each on 16 vCPUs (AMD EPYC).", "r²SCAN+rVV10 single point of a slab in our DFT code, 3 runs (24 to 56 atoms): 24 to 103 s each on 16 vCPUs (AMD EPYC)."]}